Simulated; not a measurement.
{"formula": "C13H17N7O", "space_group": "P-1", "property": "effective masses", "method": {"name": "r²SCAN+rVV10 without spin–orbit coupling or phonons, as the bare bands' conductivity masses, averaged over each edge's carriers at 300 K", "program": "The DFT code and BoltzTraP2 26.3.1"}, "notes": ["A carrier's mass is the harmonic mean over directions.", "The distance to the next band is the least at one k-point, among the states within 0.1 eV of the edge.", "A density-of-states mass gives the effective density of states at 300 K, and can lie under the conductivity mass where a band isn't parabolic.", "Values are capped at 50 mₑ. A heavier mass is only rough, and the interpolation's noise can make it far too light.", "Coordinates of k are in the reciprocal axes of the conventional cell.", "The remaining notes are on the crystal's structure and ground state.", "In a crystal of molecules, the gap in r²SCAN+rVV10 was typically 35 to 45% narrower than by G₀W₀ in our tests."], "caution": "Some of these results are doubtful; see the notes after them.", "structure": {"cell": {"a": 6.77, "b": 7.897, "c": 12.873, "alpha": 94.33, "beta": 93.34, "gamma": 102.72}, "sites": [["C", "2i", 0.0136, 0.2607, 0.2956], ["C", "2i", 0.0307, 0.8052, 0.6095], ["C", "2i", 0.0792, 0.2776, 0.4821], ["C", "2i", 0.0677, 0.138, 0.9134], ["C", "2i", 0.1271, 0.2855, 0.7554], ["C", "2i", 0.1675, 0.4103, 0.2914], ["C", "2i", 0.2173, 0.4758, 0.1909], ["C", "2i", 0.2298, 0.4281, 0.4789], ["C", "2i", 0.2302, 0.4552, 0.9211], ["C", "2i", 0.2739, 0.4951, 0.384], ["C", "2i", 0.3353, 0.6451, 0.0779], ["C", "2i", 0.3827, 1.0049, 0.375], ["C", "2i", 0.3994, 0.7428, 0.9214], ["H", "2i", -0.0298, 0.2249, 0.7274], ["H", "2i", 0.0458, 0.2252, 0.5561], ["H", "2i", 0.086, 0.9218, 0.1206], ["H", "2i", 0.0703, 0.8025, 0.7763], ["H", "2i", 0.0679, 0.1578, 0.9975], ["H", "2i", 0.1512, 0.9208, 0.6076], ["H", "2i", 0.1682, 0.0515, 0.893], ["H", "2i", 0.1717, 0.4127, 0.7263], ["H", "2i", 0.2261, 0.202, 0.7283], ["H", "2i", 0.2815, 0.0504, 0.3194], ["H", "2i", 0.3129, 0.4943, 0.5504], ["H", "2i", 0.2895, 0.9181, 0.425], ["H", "2i", 0.3922, 0.6119, 0.3812], ["H", "2i", 0.4693, 0.118, 0.4249], ["H", "2i", 0.4452, 0.8253, 0.2756], ["H", "2i", 0.4421, 0.8588, 0.7864], ["H", "2i", 0.4845, 0.002, 0.0991], ["O", "2i", 0.478, 0.0766, 0.6759], ["N", "2i", 0.1375, 0.3029, 0.8691], ["N", "2i", 0.159, 0.3755, 0.1024], ["N", "2i", 0.2371, 0.4836, 0.0288], ["N", "2i", 0.325, 0.6405, 0.1806], ["N", "2i", 0.3164, 0.5869, 0.8693], ["N", "2i", 0.4182, 0.7782, 0.0261], ["N", "2i", 0.4719, 0.8741, 0.8645]], "relaxed_in": "r²SCAN+rVV10", "starting_structure": "a measured one from the Crystallography Open Database"}, "values": {"electron_mass_mₑ": 8.0, "electron_masses_by_direction_mₑ": {"at 5° from the normal to the ab plane": 3.4, "at 17° from a": 21, "at 17° from the normal to the ac plane": 34}, "electron_density_of_states_mass_mₑ": 7.8, "effective_density_of_conduction_states_at_300_K_per_cm3": 5.5e+20, "conduction_bottom_at": "near k = (−0.51, 0.35, 0.04)", "distance_to_the_next_conduction_band_eV": 0.11, "hole_mass_mₑ": 22, "hole_masses_by_direction_mₑ": {"at 5° from b": 12, "at 26° from [10−1]": 32, "at 18° from [101]": "over 50"}, "hole_density_of_states_mass_mₑ": 14, "effective_density_of_valence_states_at_300_K_per_cm3": 1.2e+21, "valence_top_at": "near k = (−0.51, 0.35, 0.04)", "distance_to_the_next_valence_band_eV": 0.01}, "ground_state": {"method": "r²SCAN+rVV10", "program": "dft", "energy_above_hull_meV_per_atom": 176, "magnetic_order": "none"}, "notes_on_the_results": {"notes": ["Holes, whose edge lies at a point near k = (−0.51, 0.35, 0.04): 12.0 mₑ at 5° from b, 32.2 at 26° from [10−1] and 51 at 18° from [101], with a harmonic mean of 22.3. Their density-of-states mass, with all bands and valleys, is 13.5 mₑ. At the edge's own wavevector, the next band lies 0.10 eV lower. Among the states within 0.1 eV of the edge, that vertical distance falls to about 0.01 eV.", "A check of the slopes at some points suggests that the interpolation makes the holes about 11% too heavy.", "The remaining notes are on the crystal's structure and ground state.", "Its volume ends 7% smaller than in the measured structure from which it began. The calculation leaves out thermal and zero-point expansion."], "on_the_method": {"known_error": "We have no test on crystals of molecules or on bands as narrow as its electrons' and holes', whose masses depend strongly on the functional, and whose real carriers often hop as small polarons."}}, "run_times": {"this_property": ["r²SCAN+rVV10 single point with band energies, 5 runs (76 atoms, 18 k-points): from 7 s (bands at 1 k-point) to 73 s (bands at 281 k-points) on 16 vCPUs, summing to 3.5 min.", "BoltzTraP2, band interpolation and Boltzmann transport (76 atoms, 6 bands, 299 irreducible k-points): 3 s on 4 vCPUs (AMD EPYC).", "Together these used 56 vCPU-minutes."]}}